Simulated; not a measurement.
{"formula": "C15H12N2O6", "space_group": "P-1", "property": "effective masses", "method": {"name": "r²SCAN+rVV10 without spin–orbit coupling or phonons, as the bare bands' conductivity masses, averaged over each edge's carriers at 300 K", "program": "The DFT code and BoltzTraP2 26.3.1"}, "notes": ["A carrier's mass is the harmonic mean over directions.", "The distance to the next band is the least at one k-point, among the states within 0.1 eV of the edge.", "A density-of-states mass gives the effective density of states at 300 K, and can lie under the conductivity mass where a band isn't parabolic.", "Values are capped at 50 mₑ. A heavier mass is only rough, and the interpolation's noise can make it far too light.", "Coordinates of k are in the reciprocal axes of the conventional cell.", "The remaining notes are on the crystal's structure and ground state.", "In a crystal of molecules, the gap in r²SCAN+rVV10 was typically 35 to 45% narrower than by G₀W₀ in our tests."], "structure": {"cell": {"a": 6.598, "b": 8.084, "c": 12.836, "alpha": 76.11, "beta": 78.27, "gamma": 79.93}, "sites": [["C", "2i", 0.0546, 0.2683, 0.0206], ["C", "2i", 0.0578, 0.107, 0.2236], ["C", "2i", 0.1503, 0.1283, 0.1036], ["C", "2i", 0.2618, 0.2829, 0.0429], ["C", "2i", 0.2718, 0.6934, 0.4665], ["C", "2i", 0.284, 0.4027, 0.1119], ["C", "2i", 0.2824, 0.4936, 0.3349], ["C", "2i", 0.3066, 0.2797, 0.6362], ["C", "2i", 0.3651, 0.6121, 0.3825], ["C", "2i", 0.3758, 0.484, 0.7495], ["C", "2i", 0.3952, 0.7872, 0.5006], ["C", "2i", 0.3978, 0.1392, 0.2522], ["C", "2i", 0.3979, 0.2002, 0.5495], ["C", "2i", 0.4289, 0.3746, 0.668], ["C", "2i", 0.4386, 0.3202, 0.1896], ["H", "2i", 0.0499, 0.2355, 0.9444], ["H", "2i", 0.0793, 0.6519, 0.9449], ["H", "2i", 0.1132, 0.6793, 0.5072], ["H", "2i", 0.1326, 0.4405, 0.1589], ["H", "2i", 0.1459, 0.2711, 0.6748], ["H", "2i", 0.3372, 0.5209, 0.0599], ["H", "2i", 0.3042, 0.1294, 0.52], ["H", "2i", 0.3275, 0.8479, 0.5688], ["H", "2i", 0.3959, 0.2516, 0.983], ["H", "2i", 0.4028, 0.6976, 0.8559], ["H", "2i", 0.4679, 0.0464, 0.2017], ["H", "2i", 0.4691, 0.1037, 0.325], ["O", "2i", 0.1099, 0.4497, 0.3549], ["O", "2i", 0.1218, 0.9164, 0.743], ["O", "2i", 0.1799, 0.1195, 0.2914], ["O", "2i", 0.2155, 0.5047, 0.8135], ["O", "2i", 0.2563, 0.8377, 0.1453], ["O", "2i", 0.2902, 0.9651, 0.9746], ["N", "2i", 0.2375, 0.966, 0.0717], ["N", "2i", 0.4482, 0.4358, 0.2592]], "relaxed_in": "r²SCAN+rVV10", "starting_structure": "a measured one from the Crystallography Open Database"}, "values": {"electron_mass_mₑ": 16, "electron_masses_by_direction_mₑ": {"at 14° from the normal to the bc plane": 8.9, "at 10° from b": 14, "normal to the ab plane": "over 50"}, "electron_density_of_states_mass_mₑ": 8.7, "effective_density_of_conduction_states_at_300_K_per_cm3": 6.4e+20, "conduction_bottom_at": "zone-boundary point k = (0, 0.5, 0)", "distance_to_the_next_conduction_band_eV": 0.01, "hole_mass_mₑ": 17, "hole_masses_by_direction_mₑ": {"at 6° from [1−10]": 9.7, "at 6° from [110]": 15, "at 3° from the normal to the ab plane": "over 50"}, "hole_density_of_states_mass_mₑ": 9.6, "effective_density_of_valence_states_at_300_K_per_cm3": 7.5e+20, "valence_top_at": "zone-boundary point k = (0, 0.5, 0)", "distance_to_the_next_valence_band_eV": 0.01}, "ground_state": {"method": "r²SCAN+rVV10", "program": "dft", "energy_above_hull_meV_per_atom": 339, "magnetic_order": "none"}, "notes_on_the_results": {"notes": ["Electrons, whose edge lies at the zone-boundary point k = (0, 0.5, 0): 8.92 mₑ at 14° from the normal to the bc plane, 14.1 at 10° from b and 1200 normal to the ab plane, with a harmonic mean of 16.3. Their density-of-states mass, with all bands and valleys, is 8.66 mₑ. At the edge's own wavevector, the next band lies 0.17 eV higher. Among the states within 0.1 eV of the edge, that vertical distance falls to about 0.01 eV.", "Holes, whose edge lies at the zone-boundary point k = (0, 0.5, 0): 9.68 mₑ at 6° from [1−10], 15.4 at 6° from [110] and 120 at 3° from the normal to the ab plane, with a harmonic mean of 17.0. Their density-of-states mass, with all bands and valleys, is 9.64 mₑ. At the edge's own wavevector, the next band lies 0.05 eV lower. Among the states within 0.1 eV of the edge, that vertical distance falls to about 0.01 eV."], "on_the_method": {"known_error": "We have no test on crystals of molecules or on bands as narrow as its electrons' and holes', whose masses depend strongly on the functional, and whose real carriers often hop as small polarons."}}, "run_times": {"this_property": ["r²SCAN+rVV10 single point with band energies, 4 runs (70 atoms, 18 k-points): from 34 s (bands at 51 k-points) to 3.0 min (bands at 320 k-points) on 16 vCPUs (Intel Xeon), summing to 7.1 min.", "BoltzTraP2, band interpolation and Boltzmann transport (70 atoms, 9 bands, 142 irreducible k-points): 4 s on 4 vCPUs (AMD EPYC).", "Together these used 1.9 vCPU-hours."]}}